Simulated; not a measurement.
{"formula": "C7H4Ag2O6S", "space_group": "C2/c", "property": "refractive index and optical absorption", "method": {"name": "r²SCAN+rVV10 by independent particles, moved to HSE06's gap, without excitons, local fields, phonons or spin–orbit coupling", "program": "dft", "known_error": "In our tests on 54 crystals with direct gaps over 1.2 eV, it missed the refractive index measured below the gap by 3% on average, while Abbe numbers were about a quarter too high, and absorption near the edge was often only half the measured."}, "notes": ["Local fields, which are strong in a molecule or a molecular ion, would lower the index most along its bonds, and can halve the birefringence, though they hardly changed a carbonate's.", "The onsets share the error of HSE06's gap. In our tests on 80 compounds of Cu or Ag, HSE06 missed the measured gap by 0.35 eV on average, and was usually too narrow.", "The remaining notes are on the crystal's structure and ground state.", "r²SCAN+rVV10 puts Cu's and Ag's filled d levels too high, so such a compound's gap is typically 0.6 to 1.1 eV too narrow, and can close."], "caution": "The crystal's structure or ground state is in some doubt; see the notes after the results.", "values": {"refractive_index_at_long_wavelengths": 1.88, "electronic_permittivity": 3.55, "refractive_index_at_589_nm": 1.93, "refractive_index_at_589_nm_by_polarisation": {"along b": 1.84, "nearly perpendicular to the ab plane": 1.9, "at 6° from a": 2.06}, "birefringence_at_long_wavelengths": 0.192, "birefringence_at_589_nm": 0.222, "abbe_number": 24, "onset_of_direct_absorption_at_1_per_μm_eV": 4.23, "onset_above_band_gap_eV": 0.26, "onset_of_direct_absorption_at_10_per_μm_eV": 4.4, "direct_absorption_at_589_nm_per_μm": 0, "efficiency_of_an_ideal_solar_cell_0.5_μm_thick_by_direct_absorption_percent": 0.0}, "structure": {"cell": {"a": 19.048, "b": 8.177, "c": 11.267, "beta": 106.7}, "sites": [["Ag", "8f", 0.0151, 0.1424, 0.4053], ["Ag", "8f", 0.0412, 0.4714, 0.1242], ["H", "8f", 0.1186, 0.1487, 0.9515], ["H", "8f", 0.149, 0.2449, 0.2633], ["H", "8f", 0.2366, 0.2925, 0.7971], ["H", "8f", 0.2404, 0.0885, 0.9576], ["C", "8f", 0.1279, 0.4465, 0.4393], ["C", "8f", 0.176, 0.0102, 0.5698], ["C", "8f", 0.1763, 0.1187, 0.6664], ["C", "8f", 0.1974, 0.4206, 0.4053], ["C", "8f", 0.1978, 0.3133, 0.3095], ["C", "8f", 0.2386, 0.2077, 0.7246], ["C", "8f", 0.2393, 0.006, 0.0323], ["O", "8f", 0.0394, 0.2121, 0.6155], ["O", "8f", 0.0687, 0.3991, 0.3589], ["O", "8f", 0.0783, 0.0235, 0.2509], ["O", "8f", 0.1138, 0.0754, 0.0192], ["O", "8f", 0.1188, 0.2497, 0.8252], ["O", "8f", 0.1318, 0.4886, 0.0413], ["S", "8f", 0.098, 0.1413, 0.718]], "relaxed_in": "r²SCAN+rVV10", "starting_structure": "a measured one from the Crystallography Open Database"}, "ground_state": {"method": "r²SCAN+rVV10", "program": "dft", "energy_above_hull_meV_per_atom": 236, "magnetic_order": "none"}, "notes_on_the_results": {"notes": ["Every transition is moved up by 1.07 eV, which makes the least direct gap 3.99 eV, as in HSE06. That is also its band gap, to within 0.02 eV.", "The transition across r²SCAN+rVV10's least direct gap, at Γ, is forbidden or nearly so: its Kane energy 2|p|²/m is under 0.01 eV. The first transition at that point whose mean Kane energy is 1 eV or more lies 0.98 eV higher.", "Some polarisation reaches 1 per μm at 4.22 eV, and at 4.36 eV all of them do, a spread of 0.14 eV. The first polarisation lies at 25° from c and the last at 33° from a, 81° apart.", "Up to 11 eV, the mean ε₂, smoothed by 0.1 eV, has peaks of 4.3 at 5.6 eV, 2.6 at 6.9 eV and 2.2 at 9.4 eV.", "The remaining notes are on the crystal's structure and ground state.", "Its volume ends 5% smaller than in the measured structure from which it began."]}, "run_times": {"this_property": ["HSE06 single point with band energies (80 atoms, 15 k-points, bands at 7 k-points): 97 s on 32 vCPUs (Intel Xeon).", "r²SCAN+rVV10 single point with independent-particle optics (80 atoms, 30 k-points, 423 bands, k·p interpolation between the k-points): 2.8 min on 16 vCPUs (Intel Xeon).", "r²SCAN+rVV10 single point with independent-particle optics (80 atoms, 30 k-points, 1 k-point for the optics, 113 empty bands): 76 s on 16 vCPUs (Intel Xeon).", "Together these used 1.9 vCPU-hours."]}}